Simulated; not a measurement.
{"formula": "RbPt2S3", "space_group": "R-3m", "property": "lattice thermal conductivity", "of": {"temperature_K": 600}, "method": {"name": "the phonons' Boltzmann equation with three-phonon, four-phonon and isotope scattering, and wave-like tunnelling between branches, on forces from r²SCAN", "program": "The DFT code, phono3py 4.13 and FourPhonon 1.3, with our own scripts for the force constants", "known_error": "In our test of r²SCAN near 300 K on 44 crystals that are bonded in three dimensions, it lay typically 13% above single crystals' measured values and 50% above polycrystals', and one in ten was off by a factor of 2."}, "notes": ["The crystal is taken as perfectly ordered, and any mixing of its elements on one kind of site, as in a solid solution, would usually lower the conductivity, and greatly if their masses differ widely.", "The conductivity is a mean over directions, for the perfect lattice as it is at 0 K, whether or not that survives to this temperature.", "The force constants were fitted to the forces in 90 randomly displaced supercells, with Born charges found by perturbation theory with r²SCAN.", "The strongest bonds set the cubic forces' share, which says little of a loosely held atom.", "The carriers' medians are weighted by the heat that each mode carries, and that of the free path needn't be the product of the other two. These medians follow whichever modes still carry the heat, so more scattering can raise them.", "The carriers' speed along a direction is only its part that way, and the figures that name no direction are of the mean.", "Branches are counted from the lowest at each wavevector.", "The phonons' mesh has 729 wavevectors, and a listed mode's share of the heat is that of all its equivalent wavevectors together. The modes nearest Γ also stand for the longer waves that the mesh misses, so their shares, and those of the lowest frequencies, depend on the mesh. The four-phonon rates are sampled at random, so the lifetime and share of a mode that is scattered mostly that way can be far off.", "Tunnelling between branches is in the conductivity, and is left out of the shares of the heat and of the medians.", "An element's sites are numbered in the order in which the structure lists them.", "Wavevectors q are in the reciprocal axes of the conventional cell.", "The values leave out spin–orbit coupling.", "The remaining notes are on the crystal's structure and ground state.", "The gap in r²SCAN is typically 20 to 30% too narrow, by our tests.", "With spin–orbit coupling a gap in r²SCAN is usually too narrow, so it needn't be nearer the real one than the gap without."], "structure": {"cell": {"a": 7.096, "c": 20.192}, "sites": [["Rb", "6c", 0, 0, 0.194], ["Pt", "3a", 0, 0, 0], ["Pt", "9e", 0.5, 0, 0], ["S", "18h", 0.1628, 0.8372, 0.6086]], "relaxed_in": "r²SCAN", "starting_structure": "a calculated one from the Materials Cloud three-dimensional crystals database, as copied in the data set Massive Atomic Diversity"}, "values": {"conductivity_W_per_m_K": 1.3, "conductivity_by_axis_W_per_m_K": {"a": 1.7, "b": 1.7, "c": 0.29}, "isotopically_pure_conductivity_W_per_m_K": 1.3, "conductivity_in_100_nm_grains_W_per_m_K": 1.1, "conductivity_by_axis_within_one_100_nm_grain_W_per_m_K": {"a": 1.5, "b": 1.5, "c": 0.24}, "frequency_below_which_heat_is_carried_in_100_nm_grains_cm-1": {"50%": 69, "90%": 172}, "percent_of_heat_by_the_lowest_three_branches_in_100_nm_grains": 36, "lattice_thermal_diffusivity_mm2_per_s": 0.76, "isochoric_heat_capacity_MJ_per_m3_K": 1.65, "heat_carriers": {"median_free_path_nm": 7.0, "median_speed_km_per_s": 1.7, "median_lifetime_ps": 4.4, "percent_of_heat_capacity_that_carries_half_the_heat": 2.9}, "heat_carriers_along_the_best_direction": {"median_speed_km_per_s": 1.3, "median_lifetime_ps": 4.2, "percent_of_heat_capacity_that_carries_half_the_heat": 2.0}, "heat_carriers_along_the_worst_direction": {"median_speed_km_per_s": 1.1, "median_lifetime_ps": 10.0, "percent_of_heat_capacity_that_carries_half_the_heat": 0.18}, "frequency_below_which_heat_is_carried_cm-1": {"50%": 57, "90%": 171}, "percent_of_heat_by_frequency_cm-1": {"0 to 20": 18, "20 to 40": 24, "40 to 60": 10, "60 to 80": 7, "80 to 100": 5, "100 to 120": 9, "120 to 140": 4, "140 to 160": 8, "160 to 180": 9, "180 to 200": 2, "over 200": 4}, "percent_of_heat_by_branch": {"1": 13, "2": 20, "3": 11, "4": 2, "5": 4, "6": 3, "7 to 36": 47}, "modes_that_carry_the_most_heat": [{"branch": 2, "at": "q = (1/9, 0, 0)", "equivalent_wavevectors": 6, "frequency_cm-1": 14, "speed_km_per_s": 2.2, "lifetime_ps": 67, "percent_of_heat": 6.4}, {"branch": 3, "at": "q = (1/9, 0, 0)", "equivalent_wavevectors": 6, "frequency_cm-1": 23, "speed_km_per_s": 3.7, "lifetime_ps": 16, "percent_of_heat": 4.0}, {"branch": 2, "at": "q = (0, 1/9, 1/3)", "equivalent_wavevectors": 6, "frequency_cm-1": 15, "speed_km_per_s": 2.0, "lifetime_ps": 38, "percent_of_heat": 2.6}, {"branch": 2, "at": "q = (1/9, 0, 1/3)", "equivalent_wavevectors": 6, "frequency_cm-1": 15, "speed_km_per_s": 2.1, "lifetime_ps": 22, "percent_of_heat": 1.7}, {"branch": 3, "at": "q = (0, 1/9, 1/3)", "equivalent_wavevectors": 6, "frequency_cm-1": 25, "speed_km_per_s": 3.5, "lifetime_ps": 7.9, "percent_of_heat": 1.6}, {"branch": 3, "at": "q = (1/9, 0, 1/3)", "equivalent_wavevectors": 6, "frequency_cm-1": 24, "speed_km_per_s": 3.4, "lifetime_ps": 8.0, "percent_of_heat": 1.5}, {"branch": 1, "at": "q = (1/9, 0, 0)", "equivalent_wavevectors": 6, "frequency_cm-1": 7, "speed_km_per_s": 1.3, "lifetime_ps": 41, "percent_of_heat": 1.3}, {"branch": 2, "at": "q = (1/9, 1/9, 1/3)", "equivalent_wavevectors": 12, "frequency_cm-1": 24, "speed_km_per_s": 2.0, "lifetime_ps": 9.8, "percent_of_heat": 1.1}], "heat_capacity_weighted_anharmonic_linewidth_percent_of_frequency": 3.0, "cubic_forces_at_classical_thermal_displacements_percent_of_harmonic": 23, "four_phonon_percent_of_heat_carrying_phonons_scattering": 23, "tunnelling_percent_of_conductivity": 13}, "ground_state": {"method": "r²SCAN", "program": "dft", "energy_above_hull_meV_per_atom": 0, "magnetic_order": "none"}, "notes_on_the_results": {"notes": ["The conductivity would be 32% higher without four-phonon scattering, and unchanged in the relaxation-time approximation.", "Our own correction for the longest sound waves, which phono3py's mesh samples poorly, gives 8% of the conductivity.", "The grains' walls are taken to scatter every phonon. The conductivity in grains includes 0.16 W/(m K) of tunnelling, which was calculated again with the walls' scattering added to the modes' widths. The values by axis within one grain include tunnelling.", "Tunnelling isn't calculated again for the mean values without four-phonon scattering and with one isotope of each element, but is held at 0.16 W/(m K).", "By the fitted force constants, the lowest optical mode at Γ is 38 cm⁻¹, moving the atoms mostly perpendicular to c, with 76% of its kinetic energy on Rb and 19% on Pt (16% on Pt2); and the lowest mode of the waves that double the cell, at q = (0, 0, 3/2), is 16 cm⁻¹, moving the atoms mostly perpendicular to c, with 80% of its kinetic energy on Pt (59% on Pt2 and 21% on Pt1) and 20% on S. Under 40 cm⁻¹ the fit can be off by tens of cm⁻¹, and can hide a weak instability. A mode can be low because its atoms are heavy, so these shares needn't show which atom is held most loosely.", "A separate calculation of its harmonic spectrum, by frozen waves, found no imaginary mode at its own wavevectors."]}, "run_times": {"this_property": ["Drawing of randomly displaced supercells: 1 s on 4 vCPUs (AMD EPYC).", "r²SCAN single point, 94 runs: from 9 s (36 atoms, 9 k-points) to 33 s (60 atoms, 12 k-points) on 16 vCPUs, summing to 23 min.", "r²SCAN DFPT permittivity and Born charges with their ground state (12 atoms, 108 k-points, further k-points of its own for the field's response): 25 s on 16 vCPUs (AMD EPYC).", "phono3py and FourPhonon, phonon Boltzmann transport with three-phonon scattering and randomly sampled four-phonon processes, after a fit of force constants to given forces (12 atoms, 729 three-phonon q-points): 4.4 min on 16 vCPUs (AMD EPYC).", "Together these used 7.5 vCPU-hours."]}}